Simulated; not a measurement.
{"formula": "MgSiAs2", "space_group": "I-42d", "property": "point defect", "of": {"defect": "As vacancy"}, "method": {"name": "DD-RSH-CAM supercell at one k-point, with the atoms held where r²SCAN left them after a search in PBEsol, and corrected for its size", "program": "VASP 6.6.1, with our DFT code for the band gap and the permittivities, and pydefect 0.10.1 for the correction", "known_error": "Seven anion vacancies' levels were 0.2 eV from measured ones on average."}, "notes": ["Charges from +3 to −3 were calculated, in a supercell of 48 atoms whose images lie 10.8 Å apart. There, at one k-point, VASP relaxed 19 defect structures with PBEsol, and then, with r²SCAN, the best at each charge that the defect held. A relaxation stops, often at its first step in the second functional, once it is predicted to gain under 4 meV more in the first or 8 meV in the second, and that gain is counted. One that runs out of steps may have up to 50 meV left. The size correction (after Kumagai and Oba) uses a static permittivity of 10.7 to 11.0 by axis.", "The remaining notes are on the crystal's structure and ground state.", "The gap in r²SCAN is typically 20 to 30% too narrow, by our tests."], "caution": "Some of these results are doubtful; see the notes after them.", "values": {"host_band_gap_eV": 1.92, "stable_charges": [3, 2, 1, 0, -1], "transition_levels": [{"charges": "+3/+2", "above_valence_band_eV": 0.26, "below_conduction_band_eV": 1.67}, {"charges": "+2/+1", "above_valence_band_eV": 0.32, "below_conduction_band_eV": 1.6}, {"charges": "+1/0", "above_valence_band_eV": 0.86, "below_conduction_band_eV": 1.07}, {"charges": "0/-1", "above_valence_band_eV": 1.16, "below_conduction_band_eV": 0.76}]}, "structure": {"cell": {"a": 5.917, "c": 10.686}, "sites": [["Mg", "4a", 0, 0, 0], ["Si", "4b", 0, 0, 0.5], ["As", "8d", 0.2865, 0.25, 0.125]], "relaxed_in": "r²SCAN", "starting_structure": "a calculated one from the Materials Project"}, "ground_state": {"method": "r²SCAN", "program": "our DFT code", "energy_above_hull_meV_per_atom": 0, "magnetic_order": "none"}, "notes_on_the_results": {"notes": ["VASP then ran DD-RSH-CAM on six of the defect's structures and on the perfect cell, with the atoms held. Those are the states that were stable in r²SCAN or might become so, and the hybrid hasn't tested any other charge. The valence-band top is the perfect cell's highest level, moved by r²SCAN's step from its k-point to the true top, and the gap of 1.9 eV is DD-RSH-CAM's by our DFT code. DD-RSH-CAM's share of exact exchange falls from 100% at short range to 12% at long range, which is the inverse of the crystal's electronic permittivity, and is half way between at 0.4 Å.", "As the Fermi level rises through the gap, the defect's charge goes from +3 to +2, then +1, then 0, then −1. (+3/+2) lies 0.26 eV above the valence-band top and 1.67 eV below the conduction-band bottom. (+2/+1) lies 0.32 eV above the valence-band top and 1.60 eV below the conduction-band bottom. (+1/0) lies 0.86 eV above the valence-band top and 1.07 eV below the conduction-band bottom. (0/−1) lies 1.16 eV above the valence-band top and 0.76 eV below the conduction-band bottom.", "Counting from the valence-band top, the study from r²SCAN's energies, in HSE06's gap of 1.8 eV, has (+3/+2) at 0.04 eV; (+2/+1) at 0.08 eV; (+1/0) at 0.68 eV; (0/−1) at 1.01 eV. That puts (+3/+2) 1.77 eV, (+2/+1) 1.73 eV, (+1/0) 1.12 eV and (0/−1) 0.80 eV below HSE06's conduction-band bottom.", "At a charge of +3, its 2 nearest Si (at first 2.36 Å away) move about 0.6 Å outwards, and its 2 nearest Mg (at first 2.62 Å away) move about 0.35 Å outwards. At a charge of +2, with one unpaired electron and 44% of the atoms' spin on one Si, its 2 nearest Si (at first 2.36 Å away) move by 0.1 to 0.6 Å outwards, and its 2 nearest Mg (at first 2.62 Å away) move about 0.2 Å outwards. At a charge of +1, its 2 nearest Si (at first 2.36 Å away) move about 0.05 Å inwards, and its 2 nearest Mg (at first 2.62 Å away) move about 0.05 Å inwards. At a charge of 0, with one unpaired electron and 65% of the atoms' spin on two Si and two As, its 2 nearest Si (at first 2.36 Å away) move about 0.1 Å inwards, and its 2 nearest Mg (at first 2.62 Å away) move about 0.35 Å inwards. At a charge of −1, its 2 nearest Si (at first 2.36 Å away) move about 0.15 Å inwards, and its 2 nearest Mg (at first 2.62 Å away) move by 0.3 to 0.8 Å inwards.", "So near the valence-band top, and at so high a charge, (+3/+2) may not lie in the gap at all, given the error of the correction for the cell's size.", "The charge +2 is stable by only 0.03 eV, which is within this method's error, so it may not be stable at all."]}, "run_times": {"this_property": ["Our DFT code, r²SCAN DFPT permittivity and Born charges with their ground state (8 atoms, 75 k-points, 144-point k-mesh for the field's response in a reduced basis): 3.2 min on 4 vCPUs (AMD EPYC).", "Our DFT code, RPA@r²SCAN dielectric matrix at one q-point with its ground state (8 atoms, 4 k-points, 780 empty bands, 150 eV screening cutoff): 16 s on 16 vCPUs (AMD EPYC).", "Our DFT code, DD-RSH-CAM single point (8 atoms, 75 k-points): 29 s on 16 vCPUs (Intel Xeon).", "Our DFT code, DD-RSH-CAM's screened stand-in single point with band energies (8 atoms, 75 k-points, bands at 3 k-points): 57 s on 16 vCPUs (AMD EPYC).", "Our DFT code, r²SCAN single point (8 atoms, 75 k-points): 7 s on 4 vCPUs (Intel Xeon).", "Our DFT code, HSE06 single point with band energies (8 atoms, 75 k-points, bands at 3 k-points): 53 s on 16 vCPUs (Intel Xeon).", "Our DFT code, r²SCAN single point with band energies (8 atoms, 5×5×5 k-mesh, bands at 4 k-points): 11 s on 4 vCPUs (Intel Xeon).", "Our DFT code, r²SCAN DFPT Γ-point phonons, permittivity and Born charges with their ground state (8 atoms, 75 k-points, 144-point k-mesh for the field's response in a reduced basis): 3.8 min on 16 vCPUs (Intel Xeon).", "pydefect, finite-size charge corrections, 27 runs: 2 to 4 s each on 4 vCPUs, summing to 69 s.", "Its runs, timed or not, include those on the perfect crystal, and the semilocal search for the defect's structures."]}}